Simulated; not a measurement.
{"formula": "Sr2Ag4AlSn3", "space_group": "P-4m2", "property": "Bader charges", "method": {"name": "r²SCAN, with Bader's analysis of the density", "program": "our DFT code", "known_error": "In our tests on over 100 crystals, our DFT code's and VASP's mean charges of an element differed by 0.01 e in the median, and by about 0.3 e at most, in perchlorates, where our DFT code's match a calculation with all the electrons."}, "notes": ["Sites are numbered by element in the order of the structure's list, and are given only where an element's atoms differ by 0.05 e or more.", "A Bader charge is not an oxidation state: in a salt it's usually smaller, and in an alloy it also counts how the atoms share the space.", "Our own script averages the atoms' charges, and gives any maximum of the density on a bond between two like atoms of a non-metal or metalloid to those atoms.", "Electrons between the atoms, as in an electride, count as an atom's unless the density has a maximum there.", "The values leave out spin–orbit coupling."], "structure": {"cell": {"a": 4.559, "c": 11.75}, "sites": [["Sr", "2g", 0, 0.5, 0.2473], ["Ag", "1a", 0, 0, 0], ["Ag", "1b", 0.5, 0.5, 0], ["Ag", "2g", 0, 0.5, 0.631], ["Al", "1c", 0.5, 0.5, 0.5], ["Sn", "1d", 0, 0, 0.5], ["Sn", "2g", 0, 0.5, 0.8635]], "relaxed_in": "r²SCAN", "starting_structure": "a calculated one from the Alexandria database"}, "values": {"mean_charges_e": {"Sr": 1.41, "Ag": -0.7, "Al": 0.69, "Sn": -0.23}, "charges_of_unlike_sites_e": {"Ag1": -0.41, "Ag2": -0.41, "Ag3": -0.99, "Sn1": -0.14, "Sn2": -0.28}, "mean_basin_volumes_Å3": {"Sr": 20.4, "Ag": 25.3, "Al": 17.9, "Sn": 28.1}}, "ground_state": {"method": "r²SCAN", "program": "our DFT code", "energy_above_hull_meV_per_atom": 42, "magnetic_order": "none"}, "run_times": {"this_property": ["Our DFT code, r²SCAN single point with Bader charges (10 atoms, 384 k-points): 37 s on 4 vCPUs (AMD EPYC)."]}}